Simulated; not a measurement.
{"formula": "Rb3TlO3", "space_group": "P2_1/c", "property": "spin–orbit splittings at the band edges", "method": {"name": "r²SCAN with spin–orbit coupling", "program": "our DFT code", "known_error": "In our tests on 11 semiconductors with no atom heavier than tellurium, r²SCAN's split-off energies were typically 5% under the measured ones (in Carrier and Wei, arXiv:cond-mat/0403409), while its gaps are usually too narrow, and its spin splittings have had only one test against measurement (Sakano et al., arXiv:1205.3005)."}, "notes": ["The bands, and so the gap, were made self-consistent with spin–orbit coupling, with no atom moved.", "The crystal has an inversion, which with time reversal keeps every level twofold, so no band's spins are split.", "Coordinates of k are in the reciprocal axes of the conventional cell.", "The remaining notes are on the crystal's structure and ground state.", "The gap in r²SCAN is typically 20 to 30% too narrow, by our tests."], "values": {"r²SCAN_gap_without_the_coupling_eV": 1.95, "r²SCAN_gap_with_the_coupling_eV": 1.95, "valence_top_at": "near k = (0.42, 0, −0.38)", "conduction_bottom_at": "Γ", "valence_spin_splitting_meV": 0, "valence_spin_splitting_coefficient_α_eV_Å": 0, "conduction_spin_splitting_meV": 0, "conduction_spin_splitting_coefficient_α_eV_Å": 0}, "structure": {"cell": {"a": 7.831, "b": 7.143, "c": 11.49, "beta": 93.61}, "sites": [["Rb", "4e", 0.0574, 0.1306, 0.1552], ["Rb", "4e", 0.3594, 0.1826, 0.9252], ["Rb", "4e", 0.3685, 0.7009, 0.8095], ["Tl", "4e", 0.1658, 0.5937, 0.0698], ["O", "4e", 0.1083, 0.0374, 0.3947], ["O", "4e", 0.2591, 0.6336, 0.5373], ["O", "4e", 0.3089, 0.0682, 0.6956]], "relaxed_in": "r²SCAN", "starting_structure": "a calculated one from the Materials Project"}, "ground_state": {"method": "r²SCAN", "program": "our DFT code", "energy_above_hull_meV_per_atom": 0, "magnetic_order": "none"}, "notes_on_the_results": {"notes": ["Without the coupling, neither edge is a threefold level that lies clear of the other bands, so no split-off energy is given.", "The remaining notes are on the crystal's structure and ground state.", "An estimate puts this formula's other structure higher. It rests on a stored DFT result in ABINIT's r²SCAN, shifted by a fit to the scale of our DFT code's r²SCAN. Only the shift depends on a structure that a learned potential relaxed."]}, "run_times": {"this_property": ["Our DFT code, r²SCAN+SOC single point with band energies (28 atoms, 18 k-points, with a search for the band edges over many further k-points): 37 s on 16 vCPUs (Intel Xeon)."]}}